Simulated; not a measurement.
{"formula": "BaOsF6", "space_group": "R-3", "property": "magnetic ordering temperature, exchange couplings and magnons", "method": {"name": "r²SCAN fit to collinear orders' energies, with a classical Monte Carlo", "program": "The DFT code and UppASD 6.0.2", "known_error": "On insulators in our tests, it came within a quarter of the measured ordering temperature for 8 of 17, and was mostly too high."}, "notes": ["These values belong to the calculated collinear order, which may well not be the real one, and another order would have others.", "The couplings are from the energies of collinear orders, with the relaxed crystal held. 16 runs were made, in cells of up to 32 atoms. The k-meshes have 40 to 100 points.", "The Curie–Weiss temperature is much rougher than an ordering temperature, and can have the wrong sign where couplings compete.", "A coupling's neighbours are the number of such pairs that an atom of its first site has, on average.", "With the same couplings, quantum spins S would have mean-field and Curie–Weiss temperatures (S + 1)/S times as large as these classical ones.", "The values leave out spin–orbit coupling.", "The remaining notes are on the crystal's structure and ground state.", "With spin–orbit coupling a gap in r²SCAN is usually too narrow, so it needn't be nearer the real one than the gap without.", "The magnetic orders were compared without spin–orbit coupling, which is strong on Os, and can change which is lowest.", "r²SCAN can choose the wrong magnetic order, or give one to a crystal that really has none."], "caution": "The crystal's structure or ground state is in some doubt; see the notes after the results.", "structure": {"cell": {"a": 7.445, "c": 7.173}, "sites": [["Ba", "3a", 0, 0, 0], ["Os", "3b", 0, 0, 0.5], ["F", "18f", 0.0706, 0.2363, 0.6621]], "relaxed_in": "r²SCAN", "starting_structure": "a calculated one from the Open Quantum Materials Database"}, "values": {"curie_temperature_K": 5.4, "mean_field_temperature_K": 7.3, "curie_weiss_temperature_K": 7.3, "model_keeps_the_order": true, "magnon_bandwidth_meV": 3.4, "spin_wave_stiffness_meV_Å2": 8.1, "exchange_stiffness_pJ_per_m": 0.06, "mean_spins_with_what_they_induce_μB": {"Os": 2.0}, "chief_couplings": [{"pair": "Os–Os", "distance_Å": 4.92, "neighbours": 6, "J_meV": 0.28}, {"pair": "Os–Os", "distance_Å": 6.43, "neighbours": 6, "J_meV": 0.03}, {"pair": "Os–Os", "distance_Å": 7.17, "neighbours": 2, "J_meV": -0.02}, {"pair": "Os–Os", "distance_Å": 7.44, "neighbours": 6, "J_meV": 0.0}, {"pair": "Os–Os", "distance_Å": 8.92, "neighbours": 6, "J_meV": 0.0}]}, "ground_state": {"method": "r²SCAN", "program": "dft", "energy_above_hull_meV_per_atom": 0, "magnetic_order": "ferromagnetic", "kind_of_order_is_decided_in_this_method": false}, "notes_on_the_results": {"notes": ["They are fitted to E = −Σ J e·e over pairs of unit vectors, so a positive J favours parallel spins. There are 5 couplings, out to 8.9 Å, which take in those of longer bonds. The fit misses the energies by 0.00 meV per spin, where those energies span 1.7 meV per spin.", "All of one atom's couplings add up to: Os +1.88 meV.", "In the model this order is stable against every small turn, so no spiral, canting or other order lies lower.", "The magnons are from linear spin-wave theory without anisotropy. Their stiffness is the geometric mean of three principal values that run from 6.1 to 9.3 meV Å².", "The remaining notes are on the crystal's structure and ground state.", "The magnetic order is undecided, since the lowest states are too close to rank with confidence.", "Without a U, the gap in r²SCAN of a compound with moments on an open d shell can be several times too narrow.", "By the formula's charges, its Os has four 5d electrons, and in an octahedron spin–orbit coupling usually leaves such an ion with no moment (J = 0). So the real crystal may well have no moments on Os, and no order of them. In our tests K₂OsBr₆ and Ba₂YIrO₆ kept their moments even with the coupling, though both are really non-magnetic (Warzanowski et al., doi:10.1103/PhysRevB.108.125120, 2023; and Hammerath et al., arXiv:1707.06027, 2017)."]}, "run_times": {"this_property": ["r²SCAN single point, 14 runs (spin-polarised): from 9 s (32 atoms, 49 k-points) to 25 s (32 atoms, 48 k-points) on 16 vCPUs (AMD EPYC), summing to 3.8 min.", "r²SCAN single point, 2 runs (16 atoms, 80 k-points, spin-polarised): 14 to 16 s each on 4 vCPUs (AMD EPYC).", "UppASD, classical Heisenberg Monte Carlo temperature scan with the model's ground state and spin waves (1 spin and 13 couplings per cell, supercells of some thousands of spins): 21 s on 16 vCPUs (AMD EPYC).", "Together these used 69 vCPU-minutes."]}}